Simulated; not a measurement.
{"formula": "Cu2GeO4", "space_group": "I4_1/amd", "property": "surface energy and band edges", "of": {"face": "(1 1 0)", "terminations": ["half a plane of Cu2O4, with Ge at 1.01 Å, Cu2O4 at 1.99 Å, Ge at 2.97 Å, Cu2O4 at 3.95 Å, Ge at 4.93 Å and Cu2O4 at 5.92 Å beneath it as cut", "half a plane of Cu2O4, with Ge at 1.01 Å, Cu2O4 at 1.99 Å, Ge at 2.97 Å, Cu2O4 at 3.95 Å, Ge at 4.94 Å and Cu2O4 at 5.92 Å beneath it as cut"]}, "method": {"name": "r²SCAN on a slab, with HSE06 for the band edges that are marked so", "program": "dft", "known_error": "Magnets with a gap are untested, and on ten faces of other crystals ionisation energies were on average 0.8 eV too low in r²SCAN and 0.4 eV off in HSE06, and up to 1.7 and 1.1 too low."}, "notes": ["The slab was started in the crystal's magnetic order, and no other was tried at the face.", "The band edges are the crystal's own, and leave out the face's states in the gap, which either side may hold.", "The moments are sizes, for each element's outermost atoms, however deep those lie. Each is within a sphere whose radius is about 0.4 of its atom's shortest bond, so a change in that bond at the face changes the value by that alone.", "The cut leaves half of one plane on each side, and a face that ends in a whole plane can have very different values.", "The cut breaks 20.8 Cu–O (1.94 Å) bonds per nm², besides 5.2 Cu–O (2.65 Å) contacts, for the two new faces together.", "The slab's two sides differ, so its energy and stress are their means, and any pair of numbers is in the order of the terminations.", "The slab's atoms weren't shaken in DFT, so any distortion that orders the orbitals at the face may have been missed. In our tests with a U on six faces whose ions have a choice of orbitals, shaking lowered two surface energies, by 12 and 23%.", "The slab is bare and stoichiometric. A learned potential (PET-OMat) chose its cut and starting positions, from which r²SCAN relaxed it, with its middle held. A reconstruction may have been missed.", "The remaining notes are on the crystal's structure and ground state.", "r²SCAN can choose the wrong magnetic order, or give one to a crystal that really has none."], "caution": "Some of these results are doubtful; see the notes after them.", "values": {"mean_surface_energy_J_per_m2": 1.21, "ionisation_energy_eV": [7.37, 7.36], "electron_affinity_eV": [5.78, 5.77], "ionisation_energy_hse06_eV": [8.79, 8.78], "electron_affinity_hse06_eV": [4.8, 4.78], "filled_surface_states_above_valence_top_eV": 0.5, "empty_surface_states_below_conduction_bottom_eV": 0.6, "mean_tensile_surface_stress_averaged_over_directions_N_per_m": 1.9, "outer_atoms_move_out_from_slab_middle_A": [{"O": 0.07, "Cu": -0.23}, {"Cu": -0.23, "O": 0.06}], "moment_within_spheres_of_topmost_atoms_μB": [{"Cu": 0.58}, {"Cu": 0.58}], "their_moment_within_spheres_in_the_crystal_μB": [{"Cu": 0.67}, {"Cu": 0.67}]}, "structure": {"origin_choice": 2, "cell": {"a": 5.556, "c": 9.809}, "sites": [["Cu", "8c", 0, 0, 0], ["Ge", "4b", 0, 0.25, 0.375], ["O", "16h", 0, 0.0094, 0.73]], "relaxed_in": "r²SCAN", "starting_structure": "a calculated one from the Materials Project", "slab": {"atoms": 84, "thickness_A": 23.6, "surface_cell": {"a": 6.28, "b": 6.28, "gamma": 77.4}}}, "ground_state": {"method": "r²SCAN", "program": "dft", "energy_above_hull_meV_per_atom": 42, "magnetic_order": "antiferromagnetic"}, "notes_on_the_results": {"notes": ["Relaxing forms new Cu–O bonds of 1.79 Å in place of severed ones.", "It moves Cu atoms by up to 1.7 Å, so the values are of a face that has rearranged, and may no longer end as it was cut.", "The remaining notes are on the crystal's structure and ground state.", "Without a U, the gap in r²SCAN of a compound with moments on an open d shell can be several times too narrow."]}, "run_times": {"this_property": ["The learned potential PET-OMat, first guess at the structure, which DFT may not use (28 atoms): 8 s on 4 vCPUs (Intel Xeon).", "The learned potential PET-OMat, screening and relaxations of candidate slabs, 4 runs: from 85 s (at most 96 atoms, 1 face) to 10 min (at most 184 atoms, 8 faces) on 16 vCPUs, summing to 17 min.", "r²SCAN relaxation in a fixed cell, 8 runs (spin-polarised, cell with vacuum): from 8.4 min (56 atoms, 9 k-points, 6 steps) to 1.7 h (140 atoms, 9 k-points, 6 steps) on 16 vCPUs, summing to 5.4 h.", "r²SCAN single point, 15 runs (spin-polarised): from 35 s (28 atoms, 5×5×5 k-mesh) to 22 min (84 atoms, 25 k-points, cell with vacuum) on 16 vCPUs, summing to 1.8 h.", "r²SCAN single point (28 atoms, 45 k-points, spin-polarised): 51 s on 4 vCPUs (AMD EPYC).", "r²SCAN single point (140 atoms, 16 k-points, spin-polarised, cell with vacuum): 30 min on 32 vCPUs (AMD EPYC).", "r²SCAN single point with band energies, 3 runs (spin-polarised, cell with vacuum): from 21 min (84 atoms, 20 k-points, bands at 16 k-points) to 62 min (84 atoms, 25 k-points, bands at 20 k-points) on 16 vCPUs, summing to 2.4 h.", "r²SCAN single point with band energies (28 atoms, 32 k-points, bands at 1 k-point, spin-polarised): 40 s on 4 vCPUs (AMD EPYC).", "r²SCAN single point with band energies (140 atoms, 16 k-points, bands at 20 k-points, spin-polarised, cell with vacuum): 40 min on 32 vCPUs (AMD EPYC).", "HSE06 single point with band energies (28 atoms, 32 k-points, bands at 4 k-points, spin-polarised): 7.8 min on 16 vCPUs (AMD EPYC).", "HSE06 single point, unfinished (56 atoms, 9 k-points, spin-polarised, cell with vacuum): 20 h on 16 vCPUs (AMD EPYC).", "HSE06 single point, unfinished (84 atoms, 9 k-points, spin-polarised, cell with vacuum): 20 h on 32 vCPUs (AMD EPYC).", "HSE06 single point (84 atoms, 4 k-points, spin-polarised, cell with vacuum): 75 min on 32 vCPUs (AMD EPYC).", "HSE06 single point (56 atoms, 9 k-points, spin-polarised, cell with vacuum): 91 min on 16 vCPUs (AMD EPYC).", "Together these used 1221 vCPU-hours.", "These runs were for 4 cuts of its faces together."]}}